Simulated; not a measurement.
{"formula": "PtSi3As2", "space_group": "P1", "property": "refractive index and optical absorption", "method": {"name": "r²SCAN by independent particles, moved to HSE06's gap, without excitons, local fields, phonons or spin–orbit coupling", "program": "dft", "known_error": "In our tests on 54 crystals with direct gaps over 1.2 eV, it missed the refractive index measured below the gap by 3% on average, while Abbe numbers were about a quarter too high, and absorption near the edge was often only half the measured."}, "notes": ["If p, d or f levels of Pt form a band edge, spin–orbit coupling mixes them, which can shrink the spread between polarisations.", "The onsets share the error of HSE06's gap. In our tests on nine compounds of Pd, Pt or Ir without moments, none an oxide, fluoride or chloride, HSE06 missed the measured gap by 0.3 eV on average, either way.", "Coordinates of k are in the reciprocal axes of the conventional cell."], "values": {"refractive_index_at_long_wavelengths": 4.16, "electronic_permittivity": 17.3, "refractive_index_at_589_nm": 5.02, "refractive_index_at_589_nm_by_polarisation": {"at 43° from c": 4.86, "at 27° from a": 4.95, "at 29° from b": 5.31}, "birefringence_at_long_wavelengths": 0.259, "birefringence_at_589_nm": 0.452, "abbe_number": null, "onset_of_direct_absorption_at_1_per_μm_eV": 1.3, "onset_above_band_gap_eV": 0.54, "onset_of_direct_absorption_at_10_per_μm_eV": 1.65, "direct_absorption_at_589_nm_per_μm": 26, "efficiency_of_an_ideal_solar_cell_0.5_μm_thick_by_direct_absorption_percent": 15.6}, "structure": {"cell": {"a": 4.981, "b": 5.672, "c": 8.334, "alpha": 91.86, "beta": 93.25, "gamma": 108.06}, "sites": [["Pt", "1a", 0, 0, 0], ["Pt", "1a", 0.1417, 0.277, 0.428], ["Si", "1a", 0.1945, 0.7468, 0.8361], ["Si", "1a", 0.3239, 0.0518, 0.2341], ["Si", "1a", 0.4845, 0.312, 0.6563], ["Si", "1a", 0.7251, 0.6182, 0.102], ["Si", "1a", 0.8125, 0.2491, 0.1872], ["Si", "1a", 0.8188, 0.9044, 0.5021], ["As", "1a", 0.3373, 0.4081, 0.9124], ["As", "1a", 0.4394, 0.6853, 0.3144], ["As", "1a", 0.6402, 0.9866, 0.7515], ["As", "1a", 0.9402, 0.5613, 0.5942]], "relaxed_in": "r²SCAN", "starting_structure": "a calculated one from the Alexandria database"}, "ground_state": {"method": "r²SCAN", "program": "dft", "energy_above_hull_meV_per_atom": 0, "magnetic_order": "none"}, "notes_on_the_results": {"notes": ["Every transition is moved up by 0.28 eV, which makes the least direct gap 1.25 eV, as in HSE06. The band gap in HSE06 is 0.77 eV, and without phonons nothing is absorbed between the two.", "The transition across r²SCAN's least direct gap, at a point near k = (0.29, 0.06, −0.52), is allowed: its Kane energy 2|p|²/m is 1.41 eV, as a mean over polarisations.", "Some polarisation reaches 1 per μm at 1.26 eV, and at 1.43 eV all of them do, a spread of 0.17 eV. The first polarisation lies at 31° from b and the last at 41° from a, 87° apart.", "Up to 8 eV, the mean ε₂, smoothed, has a peak of 22 at 3.1 eV.", "Light of 589 nm lies above the direct gap, so the index there is the real part of a complex one, which we haven't tested and which can change fast with the wavelength. The mean index doesn't rise from 656 nm to 486, where it is 5.15 and 4.89, so it has no Abbe number.", "Sunlight (AM1.5G) offers 56.7 mA/cm² above the band gap of 0.77 eV, of which a film 500 nm thick on a mirror, with no reflection at its front, absorbs 35.8 by direct transitions. With only the radiative loss of a perfect absorber with that gap, a film's efficiency would be 15.6%. With so indirect a gap a real film also absorbs with a phonon's help, as silicon does, and could be far more efficient.", "The remaining notes are on the crystal's structure and ground state.", "At its size, the gap in r²SCAN is typically 20 to 40% too narrow, by our tests, and can be under half the real one."]}, "run_times": {"this_property": ["HSE06 single point with band energies (12 atoms, 80 k-points, bands at 12 k-points): 73 s on 16 vCPUs (AMD EPYC).", "r²SCAN single point with independent-particle optics, 2 runs (12 atoms, 144 k-points): 19 s (1 k-point for the optics, 27 empty bands) and 3.8 min (55 empty bands) on 16 vCPUs (AMD EPYC).", "Together these used 86 vCPU-minutes."]}}